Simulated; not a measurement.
{"film": "amorphous InGaZnO₄ of low density (4.75 g/cm³)", "defect": "none", "method": "Plane-wave PAW DFT in VASP 6.6.1, with the potentials In_d, Ga_d_GW, Zn, O and H, at 450 eV, in a periodic amorphous cell of about 72 metal atoms, made self-consistent at the one k-point (¼, ¼, ¼). Each run begins with a rough one in PBEsol, which in a charged cell gives a BRMIX warning, as it starts from neutral atoms. Every run is a single point at a structure that r²SCAN relaxed in our DFT code, in a cell that a learned potential had quenched. The O K edge is the absorption of X-rays by one O's 1s electron, in the dipole approximation, as the mean of three polarisations. The cell is made self-consistent, without spin, with a whole 1s electron or half of one taken from that O and from the cell, in the meta-GGA r²SCAN or LAK. With that density held, the empty levels are found at four special k-points. A line's energy is its level, plus the cost in total energy of the whole hole in the same functional, plus one constant for each method, which puts crystalline ZnO's highest peak at 537.6 eV, the median of seven published spectra, which span 1.1 eV. Lines are Gaussians, 1 eV wide at half height, and there are no vibrations or excitations of a second electron. Everything is for 528 to 548 eV. The edge is where the cross-section first reaches 0.25 Mb, the mean energy is weighted by it, and a peak is a maximum that stands out by 3% of the highest. An initial-state shift is the depth of r²SCAN's 1s level with no hole, less the mean in the perfect cell. The O were drawn at random. In, Ga and Zn count as bonded to O within 2.65, 2.35 and 2.5 Å, and to H within 2.45, 2.2 and 2.25, and H to O within 1.3.", "film's_making": "The film is modelled by 8 cubic, periodic and stoichiometric cells of 168 atoms, with no surface and no hydrogen of their own. A learned potential cooled each from a melt, at 10 K/ps from 1,900 to 700 K, in a swollen box that it then released, which left it less dense, with wider voids. r²SCAN relaxed the cells to zero pressure, though a cube keeps a shear stress of about 1 GPa, and aged them: it put a vacancy (neutral, and +2) or a proton at each O, or a hydride beside each metal atom, relaxed, undid that and relaxed again, and kept any form that was over 0.04 eV lower with no O–O or metal–metal bond. A wider search can still find lower ones. A sputtered or ALD film isn't made so, and its structure may differ.", "known_errors": "At three sites in r²SCAN with a whole hole, a 3×3×3 mesh in place of the four k-points changed the cross-section by 1% on average, and moved the edge and peaks by at most 0.1 eV, though a faint peak can come or go. No larger cell was tried, and no second code has repeated a spectrum.", "lab_check": "Six measured peaks of crystalline β-Ga₂O₃, In₂O₃ and Mg(OH)₂ were compared with our nearest ones. On the scale that we had fixed beforehand, from the highest peaks of ZnO and MgO, r²SCAN's with a whole hole were 1.0 eV off on average, or 30% of the peaks' spacing, which misses our bar of 15%. That matched different peaks of MgO, so after seeing the spectra we set the scale here on ZnO alone. On it the miss is 0.5 eV (15%) with a whole hole in either functional, which is no fresh test. Half a hole does as well on the oxides, but gives no separate first peak in the hydroxide. The heights weren't checked, and we found no measured spectrum of a film like these or of a defect.", "series": "O K edges: perfect cells of amorphous InGaZnO₄ of low density (4.75 g/cm³)", "cell": {"name": "cell 2", "atoms": "In24 Ga24 Zn24 O96", "side_Å": 13.91, "film's_density_g/cm³": 4.75}, "atoms": [{"O": "atom 72", "neighbours_(and_how_many_O_each_metal_has)": "Ga at 1.82 Å (4 O), Zn at 1.94 Å (4 O), In at 2.04 Å (4 O)", "initial-state_shift_in_r²SCAN_eV": -0.23, "cross-section_in_Mb_at_every_0.5_eV_from_528_eV": {"r²SCAN, whole hole": "0.00 0.00 0.00 0.00 0.00 0.01 0.07 0.20 0.31 0.39 0.52 0.57 0.61 0.69 0.72 0.81 0.98 1.02 1.04 1.11 0.98 0.75 0.64 0.62 0.55 0.46 0.42 0.44 0.48 0.48 0.44 0.37 0.31 0.30 0.28 0.27 0.27 0.29 0.34 0.39 0.38"}, "peaks_in_eV_(and_Mb)": {"r²SCAN, whole hole": "537.5 (1.11), 542.2 (0.49)", "r²SCAN, half a hole": "537.5 (1.34), 542.1 (0.65)", "LAK, whole hole": "537.2 (1.11), 542.2 (0.48)"}, "edge_eV": {"r²SCAN, whole hole": 531.66, "r²SCAN, half a hole": 531.65, "LAK, whole hole": 531.58}, "mean_energy_eV": {"r²SCAN, whole hole": 538.62, "r²SCAN, half a hole": 539.03, "LAK, whole hole": 538.55}}, {"O": "atom 165", "neighbours_(and_how_many_O_each_metal_has)": "Ga at 1.83 Å (4 O), Ga at 1.84 Å (4 O), Zn at 2.03 Å (4 O)", "initial-state_shift_in_r²SCAN_eV": 0.45, "cross-section_in_Mb_at_every_0.5_eV_from_528_eV": {"r²SCAN, whole hole": "0.00 0.00 0.00 0.00 0.00 0.00 0.00 0.03 0.08 0.18 0.36 0.60 0.86 1.15 1.31 1.30 1.11 1.03 1.01 0.87 0.79 0.72 0.61 0.55 0.50 0.43 0.37 0.36 0.38 0.36 0.32 0.29 0.28 0.27 0.29 0.32 0.33 0.32 0.34 0.36 0.37"}, "peaks_in_eV_(and_Mb)": {"r²SCAN, whole hole": "535.2 (1.33)", "r²SCAN, half a hole": "536.7 (1.29)", "LAK, whole hole": "534.9 (1.28)"}, "edge_eV": {"r²SCAN, whole hole": 532.73, "r²SCAN, half a hole": 532.85, "LAK, whole hole": 532.65}, "mean_energy_eV": {"r²SCAN, whole hole": 538.45, "r²SCAN, half a hole": 538.93, "LAK, whole hole": 538.4}}, {"O": "atom 147", "neighbours_(and_how_many_O_each_metal_has)": "Ga at 1.86 Å (4 O), Ga at 1.88 Å (4 O), In at 2.16 Å (5 O)", "initial-state_shift_in_r²SCAN_eV": 0.51, "cross-section_in_Mb_at_every_0.5_eV_from_528_eV": {"r²SCAN, whole hole": "0.00 0.00 0.00 0.00 0.00 0.00 0.00 0.01 0.06 0.19 0.42 0.69 0.98 1.19 1.30 1.22 1.16 1.04 0.86 0.71 0.68 0.76 0.78 0.65 0.47 0.36 0.35 0.33 0.30 0.30 0.28 0.26 0.26 0.30 0.35 0.36 0.36 0.36 0.36 0.37 0.37"}, "peaks_in_eV_(and_Mb)": {"r²SCAN, whole hole": "535.0 (1.30), 538.8 (0.79)", "r²SCAN, half a hole": "536.2 (1.36), 538.8 (1.15)", "LAK, whole hole": "534.8 (1.30), 538.8 (0.75)"}, "edge_eV": {"r²SCAN, whole hole": 532.65, "r²SCAN, half a hole": 532.71, "LAK, whole hole": 532.59}, "mean_energy_eV": {"r²SCAN, whole hole": 538.45, "r²SCAN, half a hole": 538.83, "LAK, whole hole": 538.4}}, {"O": "atom 162", "neighbours_(and_how_many_O_each_metal_has)": "Ga at 1.82 Å (4 O), In at 2.10 Å (5 O), In at 2.13 Å (6 O)", "initial-state_shift_in_r²SCAN_eV": -0.18, "cross-section_in_Mb_at_every_0.5_eV_from_528_eV": {"r²SCAN, whole hole": "0.00 0.00 0.00 0.00 0.00 0.01 0.05 0.14 0.28 0.45 0.62 0.75 0.79 0.80 0.81 0.85 0.84 0.80 0.80 0.83 0.89 0.84 0.77 0.68 0.56 0.46 0.42 0.42 0.43 0.40 0.37 0.36 0.36 0.35 0.35 0.36 0.38 0.37 0.35 0.35 0.37"}, "peaks_in_eV_(and_Mb)": {"r²SCAN, whole hole": "535.7 (0.86), 538.0 (0.89), 546.0 (0.38)", "r²SCAN, half a hole": "538.5 (1.08)", "LAK, whole hole": "534.9 (0.85), 537.9 (0.85), 541.9 (0.44)"}, "edge_eV": {"r²SCAN, whole hole": 531.91, "r²SCAN, half a hole": 531.86, "LAK, whole hole": 531.86}, "mean_energy_eV": {"r²SCAN, whole hole": 538.67, "r²SCAN, half a hole": 539.02, "LAK, whole hole": 538.63}}, {"O": "atom 107", "neighbours_(and_how_many_O_each_metal_has)": "Zn at 1.83 Å (3 O), Zn at 1.94 Å (4 O), In at 2.03 Å (5 O)", "initial-state_shift_in_r²SCAN_eV": -0.62, "cross-section_in_Mb_at_every_0.5_eV_from_528_eV": {"r²SCAN, whole hole": "0.00 0.00 0.00 0.00 0.01 0.04 0.13 0.29 0.51 0.63 0.69 0.76 0.76 0.71 0.68 0.64 0.63 0.70 0.82 0.82 0.73 0.69 0.66 0.62 0.58 0.55 0.51 0.43 0.40 0.41 0.40 0.38 0.35 0.35 0.35 0.33 0.32 0.35 0.37 0.39 0.42"}, "peaks_in_eV_(and_Mb)": {"r²SCAN, whole hole": "533.7 (0.77), 537.2 (0.84)", "r²SCAN, half a hole": "533.6 (0.79), 537.2 (0.96)", "LAK, whole hole": "533.6 (0.69), 537.0 (0.81)"}, "edge_eV": {"r²SCAN, whole hole": 531.41, "r²SCAN, half a hole": 531.41, "LAK, whole hole": 531.16}, "mean_energy_eV": {"r²SCAN, whole hole": 538.54, "r²SCAN, half a hole": 538.84, "LAK, whole hole": 538.44}}, {"O": "atom 97", "neighbours_(and_how_many_O_each_metal_has)": "Zn at 1.90 Å (5 O), In at 2.01 Å (4 O), In at 2.03 Å (5 O)", "initial-state_shift_in_r²SCAN_eV": -0.59, "cross-section_in_Mb_at_every_0.5_eV_from_528_eV": {"r²SCAN, whole hole": "0.00 0.00 0.00 0.00 0.02 0.08 0.21 0.33 0.41 0.48 0.52 0.58 0.70 0.89 1.01 0.88 0.71 0.67 0.71 0.69 0.68 0.71 0.73 0.70 0.62 0.53 0.48 0.44 0.38 0.32 0.29 0.27 0.25 0.25 0.27 0.31 0.33 0.34 0.36 0.37 0.37"}, "peaks_in_eV_(and_Mb)": {"r²SCAN, whole hole": "535.0 (1.01), 537.1 (0.72), 538.9 (0.73)", "r²SCAN, half a hole": "535.1 (1.01), 536.9 (0.87), 539.3 (0.95)", "LAK, whole hole": "534.7 (1.01), 536.9 (0.67), 539.2 (0.69)"}, "edge_eV": {"r²SCAN, whole hole": 531.14, "r²SCAN, half a hole": 531.04, "LAK, whole hole": 531.14}, "mean_energy_eV": {"r²SCAN, whole hole": 538.33, "r²SCAN, half a hole": 538.58, "LAK, whole hole": 538.26}}, {"O": "atom 166", "neighbours_(and_how_many_O_each_metal_has)": "Ga at 1.91 Å (4 O), In at 2.05 Å (5 O), In at 2.25 Å (5 O), In at 2.65 Å (6 O)", "initial-state_shift_in_r²SCAN_eV": 0.13, "cross-section_in_Mb_at_every_0.5_eV_from_528_eV": {"r²SCAN, whole hole": "0.00 0.00 0.00 0.00 0.00 0.02 0.09 0.19 0.41 0.68 0.81 0.86 0.89 0.88 0.83 0.83 0.82 0.76 0.72 0.71 0.75 0.78 0.69 0.58 0.52 0.47 0.42 0.36 0.33 0.34 0.34 0.34 0.34 0.34 0.32 0.31 0.33 0.31 0.28 0.27 0.30"}, "peaks_in_eV_(and_Mb)": {"r²SCAN, whole hole": "534.0 (0.89), 538.4 (0.78)", "r²SCAN, half a hole": "533.6 (0.88), 535.6 (0.97), 538.3 (1.02)", "LAK, whole hole": "533.7 (0.88), 538.3 (0.76)"}, "edge_eV": {"r²SCAN, whole hole": 531.66, "r²SCAN, half a hole": 531.55, "LAK, whole hole": 531.62}, "mean_energy_eV": {"r²SCAN, whole hole": 538.15, "r²SCAN, half a hole": 538.41, "LAK, whole hole": 538.14}}, {"O": "atom 100", "neighbours_(and_how_many_O_each_metal_has)": "Zn at 1.90 Å (3 O), Ga at 1.94 Å (4 O), Zn at 1.98 Å (4 O), In at 2.48 Å (6 O)", "initial-state_shift_in_r²SCAN_eV": 0.59, "cross-section_in_Mb_at_every_0.5_eV_from_528_eV": {"r²SCAN, whole hole": "0.00 0.00 0.00 0.00 0.00 0.00 0.02 0.06 0.15 0.35 0.65 0.85 0.97 1.00 0.85 0.82 0.98 1.12 1.16 1.04 0.88 0.82 0.81 0.73 0.53 0.35 0.27 0.24 0.24 0.25 0.27 0.28 0.29 0.32 0.34 0.36 0.35 0.35 0.34 0.33 0.34"}, "peaks_in_eV_(and_Mb)": {"r²SCAN, whole hole": "534.3 (1.01), 536.9 (1.16)", "r²SCAN, half a hole": "537.1 (1.34), 538.9 (1.26), 545.3 (0.42)", "LAK, whole hole": "534.4 (0.90), 536.6 (1.13), 545.4 (0.35)"}, "edge_eV": {"r²SCAN, whole hole": 532.28, "r²SCAN, half a hole": 532.24, "LAK, whole hole": 532.13}, "mean_energy_eV": {"r²SCAN, whole hole": 538.32, "r²SCAN, half a hole": 538.69, "LAK, whole hole": 538.29}}], "mean_spectrum_of_those_atoms": {"cross-section_in_Mb_at_every_0.5_eV_from_528_eV": {"r²SCAN, whole hole": "0.00 0.00 0.00 0.00 0.00 0.02 0.07 0.16 0.28 0.42 0.57 0.71 0.82 0.91 0.94 0.92 0.90 0.89 0.89 0.85 0.80 0.76 0.71 0.64 0.54 0.45 0.40 0.38 0.37 0.36 0.34 0.32 0.31 0.31 0.32 0.33 0.33 0.34 0.34 0.35 0.37", "r²SCAN, half a hole": "0.00 0.00 0.00 0.00 0.01 0.04 0.10 0.18 0.27 0.39 0.52 0.63 0.70 0.79 0.87 0.92 0.96 1.02 1.06 1.05 1.04 1.02 0.99 0.88 0.74 0.64 0.56 0.52 0.49 0.46 0.42 0.39 0.38 0.38 0.38 0.38 0.38 0.38 0.39 0.40 0.41", "LAK, whole hole": "0.00 0.00 0.00 0.00 0.01 0.03 0.09 0.18 0.29 0.43 0.57 0.69 0.82 0.92 0.94 0.90 0.87 0.87 0.85 0.79 0.75 0.72 0.67 0.61 0.51 0.43 0.39 0.37 0.36 0.35 0.33 0.31 0.30 0.31 0.32 0.32 0.33 0.33 0.34 0.35 0.36"}, "peaks_in_eV_(and_Mb)": {"r²SCAN, whole hole": "534.9 (0.94)", "r²SCAN, half a hole": "537.1 (1.06)", "LAK, whole hole": "534.8 (0.94)"}, "edge_eV": {"r²SCAN, whole hole": 531.9, "r²SCAN, half a hole": 531.89, "LAK, whole hole": 531.82}, "mean_energy_eV": {"r²SCAN, whole hole": 538.44, "r²SCAN, half a hole": 538.79, "LAK, whole hole": 538.39}}, "run_times": ["r²SCAN ground state, with core levels and field gradients, in VASP (168 atoms): 542 s on 16 vCPUs (Intel Xeon).", "r²SCAN single point with a core hole, and its absorption at that density, in VASP, 8 runs (168 atoms): 1,846 to 3,753 s each on 16 vCPUs (AMD EPYC, Intel Xeon).", "r²SCAN single point with half a core hole, and its absorption at that density, in VASP, 8 runs (168 atoms): 2,007 to 3,420 s each on 16 vCPUs (AMD EPYC, Intel Xeon).", "LAK single point with a core hole, and its absorption at that density, in VASP, 8 runs (168 atoms): 1,928 to 4,152 s each on 16 vCPUs (AMD EPYC, Intel Xeon).", "LAK ground state, with core levels and field gradients, in VASP (168 atoms): 690 s on 16 vCPUs (Intel Xeon)."]}